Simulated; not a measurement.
{"formula": "La8RhAl2", "space_group": "Immm", "property": "electric field gradients and quadrupole couplings", "method": {"name": "r²SCAN", "program": "dft", "known_error": "In our tests on 74 crystals, 83 quadrupole couplings of various elements lay typically 10% from the measured ones, and within 25% four times in five, though small ones can be far off."}, "notes": ["The gradients are for atoms at rest. Vzz is the tensor's principal value of largest size. A coupling is the size of eQVzz/h, for the isotope's tabulated quadrupole moment Q (Stone, IAEA, INDC(NDS)-0833, 2021). A site's number counts its element's sites in the structure's order.", "At La1, La2, La3 and Rh, a coarser mesh of k-points may change the gradient by up to a quarter, or by 0.04 × 10²¹ V/m² where it is small."], "structure": {"cell": {"a": 5.547, "b": 7.119, "c": 16.703}, "sites": [["La", "4g", 0, 0.2702, 0], ["La", "4i", 0, 0, 0.2008], ["La", "8l", 0, 0.237, 0.3712], ["Rh", "2b", 0, 0.5, 0.5], ["Al", "4j", 0.5, 0, 0.3149]], "relaxed_in": "r²SCAN", "starting_structure": "a calculated one from the Alexandria database"}, "values": {"sites": {"La1": {"Vzz_1e21_V_per_m2": -5.76, "asymmetry": 0.03, "isotope": "139La", "quadrupole_coupling_size_MHz": 28.7, "highest_NQR_line_MHz": 6.15}, "La2": {"Vzz_1e21_V_per_m2": 10.9, "asymmetry": 0.66, "isotope": "139La", "quadrupole_coupling_size_MHz": 54.3, "highest_NQR_line_MHz": 11.1}, "La3": {"Vzz_1e21_V_per_m2": 5.68, "asymmetry": 0.12, "isotope": "139La", "quadrupole_coupling_size_MHz": 28.3, "highest_NQR_line_MHz": 6.05}, "Rh": {"Vzz_1e21_V_per_m2": -13.0, "asymmetry": 0.11}, "Al": {"Vzz_1e21_V_per_m2": -0.61, "asymmetry": 0.19, "Vzz_axis": "along a", "isotope": "27Al", "quadrupole_coupling_size_MHz": 2.15, "highest_NQR_line_MHz": 0.642}}}, "ground_state": {"method": "r²SCAN", "program": "dft", "energy_above_hull_meV_per_atom": 50, "magnetic_order": "none"}, "notes_on_the_results": {"notes": ["By Löwdin's projections, Al's p orbital along the axis of Vzz holds 0.74 electrons, and the two across it 0.76 each on average. These counts move charge from anions to cations, so they compare only between sites with like neighbours, and to about 0.03 electron. In our tests an imbalance of under 0.2 electron followed the gradient poorly."]}, "run_times": {"this_property": ["r²SCAN single point with electric field gradients, 2 runs (11 atoms): 13 s (320 k-points) and 15 s (576 k-points) on 16 vCPUs (AMD EPYC).", "r²SCAN single point (11 atoms, 320 k-points): 18 s on 16 vCPUs (Intel Xeon).", "Together these used 12 vCPU-minutes."]}}